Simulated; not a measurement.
{"series": "The dislocations of GaN, each in its lowest form found", "what_changes": "the dislocation", "about": "These values are gathered from the members' own records, and the series may have further members that aren't given here. A pair of members is compared in the methods that have both. The methods disagree on it if two put it in opposite orders, each by more than any stated margin, and it's otherwise too close to tell if one is within that margin. Signs are counted likewise. A percentage is null where the mean size is within the margin. Agreement between methods doesn't show that they're right.", "quantities": [{"quantity": "the excess energy in that array, in eV for each Å of line", "methods_and_checks": ["Plane-wave PAW DFT, on periodic arrays of dislocations 1 to 4 nm apart. r²SCAN relaxed the structures, and the other methods are single points. This kind of calculation missed its check against measurements. Only 4 of 11 HSE06 level depths were within a factor of 1.5 (median error 61%), and those of partials in CdTe, ZnSe and GaN, which charge each other in these cells, were 680–850% too deep. r²SCAN matched 9 of 11 imaged forms, no better than guessing, missing AlN's edge and GaN's mixed core. Two spacings in CdTe were 1% and 11% too wide. Energies and bond lengths are unchecked."], "members": [{"member": "basal 30° Shockley partial", "note": "In r²SCAN this cell has little or no gap, so its energy and structure may depend on the few k-points along the line, and a hybrid's gap or moments there can be false. In HSE06 the lowest form narrows the gap by 2.86 eV, about 850% more than the 0.30 eV from the cathodoluminescence of such pairs of partials (Medvedev et al., 2018).", "r²SCAN": 0.793, "HSE06": 0.831, "dielectric-dependent r²SCAN hybrid": 0.854}, {"member": "basal 90° Shockley partial", "note": "A core is split or spread over 5 Å, so its parts lie nearer to the other dislocation than its middle does, and its energy depends on this cell more than a compact one's.", "r²SCAN": 1.238, "HSE06": 1.289, "dielectric-dependent r²SCAN hybrid": 1.305}, {"member": "perfect basal screw dislocation", "note": "In HSE06 the lowest form narrows the gap by 0.39 eV, about 200% more than the 0.128 eV from cathodoluminescence (J. Appl. Phys. 131, 125707).", "r²SCAN": 1.354, "HSE06": 1.385, "dielectric-dependent r²SCAN hybrid": 1.444}, {"member": "threading edge (a-type) dislocation", "r²SCAN": 2.301, "HSE06": 2.322, "dielectric-dependent r²SCAN hybrid": 2.411}, {"member": "Frank–Shockley partial", "r²SCAN": 2.08, "HSE06": 2.105, "dielectric-dependent r²SCAN hybrid": 2.182}, {"member": "threading screw (c-type) dislocation", "r²SCAN": 3.593, "HSE06": 3.655, "dielectric-dependent r²SCAN hybrid": 3.77}, {"member": "threading mixed (a+c) dislocation", "note": "A core is split or spread over 8 Å, so its parts lie nearer to the other dislocation than its middle does, and its energy depends on this cell more than a compact one's. Electron microscopy finds half of these cores as a double 5/6 ring, and the rest split more widely than the lowest form here (Rhode et al., 2015). In r²SCAN our double 5/6 start ended about 0.2 eV/Å above the 5/7 one, which disagrees with that. The lowest form is in two parts, which the subtracted elastic energy takes as one thin line. ", "r²SCAN": 3.749, "HSE06": 3.813, "dielectric-dependent r²SCAN hybrid": 3.921}], "agreement": {"margin": 0.005, "all methods": {"on_each_member's_sign": {"agree": 7, "disagree": 0}, "on_each_pair's_order": {"agree": 21, "disagree": 0}}, "HSE06 against r²SCAN": {"on_each_member's_sign": {"agree": 7, "disagree": 0}, "on_each_pair's_order": {"agree": 21, "disagree": 0}, "mean_difference": 0.0417, "mean_absolute_difference_as_percent_of_the_mean_size": 1.9, "mean_absolute_difference_in_changes_between_members_as_percent_of_their_mean_size": 1.5}, "dielectric-dependent r²SCAN hybrid against r²SCAN": {"on_each_member's_sign": {"agree": 7, "disagree": 0}, "on_each_pair's_order": {"agree": 21, "disagree": 0}, "mean_difference": 0.111, "mean_absolute_difference_as_percent_of_the_mean_size": 5.2, "mean_absolute_difference_in_changes_between_members_as_percent_of_their_mean_size": 4.0}}}, {"quantity": "how far the array's Kohn–Sham gap lies below the crystal's, in eV", "methods_and_checks": ["Plane-wave PAW DFT, on periodic arrays of dislocations 1 to 4 nm apart. r²SCAN relaxed the structures, and the other methods are single points. This kind of calculation missed its check against measurements. Only 4 of 11 HSE06 level depths were within a factor of 1.5 (median error 61%), and those of partials in CdTe, ZnSe and GaN, which charge each other in these cells, were 680–850% too deep. r²SCAN matched 9 of 11 imaged forms, no better than guessing, missing AlN's edge and GaN's mixed core. Two spacings in CdTe were 1% and 11% too wide. Energies and bond lengths are unchecked."], "members": [{"member": "basal 30° Shockley partial", "note": "In r²SCAN this cell has little or no gap, so its energy and structure may depend on the few k-points along the line, and a hybrid's gap or moments there can be false. In HSE06 the lowest form narrows the gap by 2.86 eV, about 850% more than the 0.30 eV from the cathodoluminescence of such pairs of partials (Medvedev et al., 2018).", "r²SCAN": 2.37, "HSE06": 2.86, "dielectric-dependent r²SCAN hybrid": 2.6}, {"member": "basal 90° Shockley partial", "note": "A core is split or spread over 5 Å, so its parts lie nearer to the other dislocation than its middle does, and its energy depends on this cell more than a compact one's.", "r²SCAN": 1.16, "HSE06": 1.26, "dielectric-dependent r²SCAN hybrid": 1.26}, {"member": "perfect basal screw dislocation", "note": "In HSE06 the lowest form narrows the gap by 0.39 eV, about 200% more than the 0.128 eV from cathodoluminescence (J. Appl. Phys. 131, 125707).", "r²SCAN": 0.38, "HSE06": 0.39, "dielectric-dependent r²SCAN hybrid": 0.39}, {"member": "threading edge (a-type) dislocation", "r²SCAN": 1.31, "HSE06": 1.52, "dielectric-dependent r²SCAN hybrid": 1.5}, {"member": "Frank–Shockley partial", "r²SCAN": 1.97, "HSE06": 2.29, "dielectric-dependent r²SCAN hybrid": 2.32}, {"member": "threading screw (c-type) dislocation", "r²SCAN": 1.14, "HSE06": 1.25, "dielectric-dependent r²SCAN hybrid": 1.25}, {"member": "threading mixed (a+c) dislocation", "note": "A core is split or spread over 8 Å, so its parts lie nearer to the other dislocation than its middle does, and its energy depends on this cell more than a compact one's. Electron microscopy finds half of these cores as a double 5/6 ring, and the rest split more widely than the lowest form here (Rhode et al., 2015). In r²SCAN our double 5/6 start ended about 0.2 eV/Å above the 5/7 one, which disagrees with that. The lowest form is in two parts, which the subtracted elastic energy takes as one thin line. ", "r²SCAN": 0.88, "HSE06": 0.91, "dielectric-dependent r²SCAN hybrid": 0.92}], "agreement": {"margin": 0.03, "all methods": {"on_each_member's_sign": {"agree": 7, "disagree": 0}, "on_each_pair's_order": {"agree": 20, "disagree": 0, "too_close_to_tell": 1}}, "HSE06 against r²SCAN": {"on_each_member's_sign": {"agree": 7, "disagree": 0}, "on_each_pair's_order": {"agree": 20, "disagree": 0, "too_close_to_tell": 1}, "mean_difference": 0.181, "mean_absolute_difference_as_percent_of_the_mean_size": 13.8, "mean_absolute_difference_in_changes_between_members_as_percent_of_their_mean_size": 25.6}, "dielectric-dependent r²SCAN hybrid against r²SCAN": {"on_each_member's_sign": {"agree": 7, "disagree": 0}, "on_each_pair's_order": {"agree": 20, "disagree": 0, "too_close_to_tell": 1}, "mean_difference": 0.147, "mean_absolute_difference_as_percent_of_the_mean_size": 11.2, "mean_absolute_difference_in_changes_between_members_as_percent_of_their_mean_size": 17.9}}}]}